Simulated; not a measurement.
{"formula": "Li2In2SiSe6", "space_group": "Cc", "property": "relaxed structure and ground state", "method": {"name": "PBE+D3", "program": "dft", "in_general": "The crystal is relaxed with density functional theory in a plane-wave PAW code, using PBE+D3, with spin. That is PBE, a GGA functional, with the D3(BJ) correction for dispersion forces. DFT starts from a learned potential's guess (PET-MAD or PET-OMat) where that lies near the starting structure, and from the starting structure too where the guess goes far. A few collinear magnetic orders are tried wherever a moment survives, and the relaxation keeps the starting symmetry unless such an order lowers it. All this is at 0 K, for perfectly ordered crystals, without zero-point energy, spin–orbit coupling or a Hubbard U."}, "values": {"volume_Å3_per_atom": 24.5, "density_g_per_cm3": 4.59, "formation_energy_eV_per_atom": -0.745, "band_gap_eV": 1.46, "least_direct_gap_eV": 1.46, "magnetic_order": "none"}, "structure": {"cell": {"a": 12.611, "b": 7.256, "c": 12.567, "beta": 110.39}, "sites": [["Li", "4a", 0, 0.1045, 0], ["Li", "4a", 0.2139, 0.3126, 0.6685], ["In", "4a", 0.025, 0.3975, 0.3167], ["In", "4a", 0.3444, 0.0696, 0.0131], ["Si", "4a", 0.2773, 0.2326, 0.2543], ["Se", "4a", 0.022, 0.2501, 0.505], ["Se", "4a", 0.1954, 0.272, 0.0641], ["Se", "4a", 0.205, 0.0258, 0.802], ["Se", "4a", 0.2368, 0.4792, 0.3447], ["Se", "4a", 0.3962, 0.2443, 0.6235], ["Se", "4a", 0.4675, 0.2514, 0.3009]], "relaxed_in": "PBE+D3", "starting_structure": "a measured one from the Crystallography Open Database", "before_relaxation": {"space_group": "Cc", "cell": {"a": 12.621, "b": 7.379, "c": 12.58, "beta": 109.7}, "sites": [["Li", "4a", 0, 0.099, 0], ["Li", "4a", 0.2094, 0.312, 0.6569], ["In", "4a", 0.0208, 0.4053, 0.3112], ["In", "4a", 0.3433, 0.0672, 0.0079], ["Si", "4a", 0.2745, 0.2318, 0.2524], ["Se", "4a", 0.0157, 0.2563, 0.4948], ["Se", "4a", 0.1995, 0.2632, 0.0634], ["Se", "4a", 0.2034, 0.0186, 0.8032], ["Se", "4a", 0.2287, 0.4793, 0.3331], ["Se", "4a", 0.3962, 0.2323, 0.6213], ["Se", "4a", 0.4631, 0.2473, 0.3029]]}}, "measured": ["Measured at an unlisted temperature: a = 12.621 Å, b = 7.379 Å, c = 12.580 Å and β = 109.70° (Yin et al., Inorganic Chemistry, 2012; COD 4329225). The relaxed volume is 2.3% smaller. In the measured cell, the relaxed fractional coordinates put every atom within 0.11 Å of its measured place."], "notes_on_the_results": {"notes": ["Relaxed Li₂In₂SiSe₆: space group Cc, 22 atoms in the primitive cell, 24.50 Å³ per atom, 4.59 g/cm³", "Neighbours: Li1 and Li2 have 5 Se (4 at 2.59 to 2.70 and 1 at 3.26 to 3.27 Å) [more Se from 3.89 Å]. In1 and In2 have 4 Se at 2.61 to 2.66 Å [InSe₄, with angles of 92 to 119°]. Si has 4 Se (1 at 2.26 and 3 at 2.27 Å) [SiSe₄ tetrahedron, angles 103 to 118°]. Se1 has 2 Li at 2.59 and 2.61 Å and 2 In at 2.61 and 2.63 Å. Se2 and Se4 have 1 Si at 2.27 Å, 2 Li (1 at 2.61 and 1 at 3.26 to 3.27 Å) and 1 In at 2.63 to 2.64 Å. Se3 and Se6 have 1 Si at 2.26 to 2.27 Å, 1 In at 2.64 to 2.66 Å and 1 Li at 2.61 to 2.70 Å. Se5 has 2 Li at 2.60 Å and 2 In at 2.62 and 2.63 Å. The shortest Li–Si distance is 3.48 Å, In–Si 3.62 Å, In–In 3.90 Å and Li–In 3.94 Å.", "DFT ends in this structure both from the starting structure and from a learned potential's guess.", "Formation energy: −0.745 eV per atom, from bcc Li (space group Im-3m), fcc In (space group Fm-3m, not its usual form), Si (space group Fd-3m) and trigonal Se (space group P3_121).", "Magnetism: no moments survive from a start with parallel spins.", "Band gap (PBE+D3): 1.46 eV, direct, at Γ."]}, "run_times": {"this_calculation": ["The learned potential PET-MAD, first guess at the structure, which DFT may not use (22 atoms): 19 s on 4 vCPUs (AMD EPYC).", "PBE+D3 single point, 3 runs (22 atoms): from 30 s (18 k-points, spin-polarised) to 42 s (75 k-points) on 4 vCPUs (AMD EPYC), summing to 1.8 min.", "PBE+D3 relaxation (22 atoms, 18 k-points, 8 steps): 23 s on 16 vCPUs (AMD EPYC).", "PBE+D3 relaxation (22 atoms, 15 k-points, 6 steps): 26 s on 4 vCPUs (AMD EPYC).", "PBE+D3 single point with band energies (22 atoms, 24 k-points, bands at 54 k-points): 24 s on 16 vCPUs (AMD EPYC).", "PBE+D3 single point with band energies (22 atoms, 24 k-points, bands at 5 k-points): 19 s on 4 vCPUs (AMD EPYC).", "s-dftd3, D3 dispersion energies at several volumes (22 atoms): 1 s on 4 vCPUs (AMD EPYC).", "Together these used 24 vCPU-minutes."]}}